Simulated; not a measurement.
{"formula": "Ca2BiCrO6", "space_group": "P2_1/m", "property": "relaxed structure and formation energy", "method": {"name": "r²SCAN+U (U = 1 eV on Cr)", "program": "dft", "known_error": "On oxides and halides with a U in our tests, it missed measured formation enthalpies by 0.03 eV per atom and volumes by 1% on average. Its competing phases and elements may have used any of our builds. Put on one zero, their energies agreed within 0.13 meV per atom in nine of ten, but about one magnetic run in fifty ended in another state."}, "notes": ["The values with spin–orbit coupling rest on a further run, with no atom moved and the spins started along c. All the others leave it out. In our tests on four compounds of Pb, formation energies lay 0.12 eV per atom below measured enthalpies on average without the coupling, and 0.03 below with it.", "The hull is built from a list of measured and predicted phases of these elements, in the same method. Most of those were relaxed by a learned potential and then loosely by DFT, which in a few left the potential's cell as it was.", "The energies of the metals with a U, and of O₂, F₂ and Cl₂, each have a shift that is fitted to measured formation enthalpies.", "A label such as Ca1 counts that element's sites, in the structure's order.", "The formation energy is relative to fcc Ca, rhombohedral Bi, Cr's fitted energy and O₂'s fitted energy.", "In our tests on oxides, the gap in r²SCAN with a U missed measured ones by 0.5 eV on average, and was about as often too wide as too narrow.", "r²SCAN+U can choose the wrong magnetic order, or give one to a crystal that really has none."], "structure": {"cell": {"a": 5.441, "b": 7.956, "c": 5.654, "beta": 89.84}, "sites": [["Ca", "2e", 0.0198, 0.25, 0.4243], ["Ca", "2e", 0.4917, 0.25, 0.9542], ["Cr", "2a", 0, 0, 0], ["Bi", "2d", 0.5, 0, 0.5], ["O", "2e", 0.614, 0.25, 0.542], ["O", "2e", 0.9052, 0.25, 0.0328], ["O", "4f", 0.1912, 0.0554, 0.7034], ["O", "4f", 0.2983, 0.056, 0.1963]], "relaxed_in": "r²SCAN+U (U = 1 eV on Cr)", "before_relaxation": {"source": "a guess, made by putting other elements into a known structure and scaling its cell", "space_group": "P2_1/m", "cell": {"a": 5.483, "b": 7.883, "c": 5.633, "beta": 90.01}, "sites": [["Ca", "2e", 0.0157, 0.25, 0.4348], ["Ca", "2e", 0.4959, 0.25, 0.9593], ["Cr", "2a", 0, 0, 0], ["Bi", "2d", 0.5, 0, 0.5], ["O", "2e", 0.5974, 0.25, 0.53], ["O", "2e", 0.9143, 0.25, 0.0283], ["O", "4f", 0.2052, 0.0482, 0.6974], ["O", "4f", 0.3043, 0.0488, 0.2077]]}}, "values": {"formation_energy_eV_per_atom": -2.322, "energy_above_hull_meV_per_atom": 117, "band_gap_eV": 0.83, "gap_is_direct": false, "least_direct_gap_eV": 0.84, "density_g_per_cm3": 5.93, "volume_Å3_per_atom": 12.24, "magnetic_order": "antiferromagnetic", "kind_of_order_is_decided_in_this_method": true, "net_moment_μB_per_formula_unit": 0.0, "formation_energy_with_spin_orbit_eV_per_atom": -2.276, "band_gap_with_spin_orbit_eV": 0.86, "dimensions_of_bonding": 3, "is_polar": false, "nearest_neighbours_Å": {"Cr–O": 2.02, "Bi–O": 2.08, "Ca–O": 2.29}, "neighbours": {"Ca1": "8 O at 2.30 to 2.78 Å [1 more O at 3.30 Å]", "Ca2": "8 O at 2.29 to 2.82 Å [1 more O at 3.22 Å]", "Cr": "6 O (4 at 2.02 and 2 at 2.06 Å) [CrO₆ octahedron, angles 86 to 94°]", "Bi": "6 O (2 at 2.08, 2 at 2.09 and 2 at 2.10 Å) [BiO₆ octahedron]", "O1": "2 Bi at 2.10 Å and 2 Ca at 2.30 and 2.42 Å", "O2": "2 Cr at 2.06 Å (149° apart) and 2 Ca at 2.29 and 2.30 Å", "O3": "1 Cr at 2.02 Å, 1 Bi at 2.08 Å (Cr–O–Bi 146°) and 3 Ca (1 at 2.40, 1 at 2.66 and 1 at 2.78 Å)", "O4": "1 Cr at 2.02 Å, 1 Bi at 2.09 Å and 3 Ca (1 at 2.31, 1 at 2.52 and 1 at 2.82 Å)"}, "shortest_distances_of_other_pairs_Å": {"Ca–Cr": 3.12, "Ca–Bi": 3.25, "Ca–Ca": 3.69, "Cr–Bi": 3.92, "Cr–Cr": 3.98, "Bi–Bi": 3.98}, "lowest_mixture_of_other_formulas": [{"formula": "CaCrO4", "space_group": "I4_1/amd", "share_of_atoms": 0.4, "formation_energy_eV_per_atom": -2.456, "structure_is_from": "the Materials Project"}, {"formula": "CaBi2O4", "space_group": "C2/c", "share_of_atoms": 0.35, "formation_energy_eV_per_atom": -1.959, "structure_is_from": "the Materials Project"}, {"formula": "CaO", "space_group": "Fm-3m", "share_of_atoms": 0.133, "formation_energy_eV_per_atom": -3.293, "structure_is_from": "the Materials Project"}, {"formula": "CaCr2O4", "space_group": "Pnma", "share_of_atoms": 0.117, "formation_energy_eV_per_atom": -2.708, "structure_is_from": "the Materials Project"}], "energy_above_that_mixture_meV_per_atom": 101}, "notes_on_the_results": {"notes": ["DFT reaches this structure both by itself and after a learned potential has taken the relaxation's first steps. No distortion of lower symmetry was looked for, except any that an order of spins or orbitals brings, so the crystal may be unstable against one.", "Through its 8 O, Ca1 shares faces with 2 Cr, edges with 4 Ca and 4 Bi, and corners with 6 Ca and 2 Cr. Through its 8 O, Ca2 shares faces with 2 Bi, edges with 4 Ca and 4 Cr, and corners with 6 Ca and 2 Bi. Through its 6 O, Cr shares faces with 2 Ca, edges with 4 Ca, and corners with 2 Ca, 2 Cr (Cr–O–Cr 149°) and 4 Bi. Through its 6 O, Bi shares faces with 2 Ca, edges with 4 Ca, and corners with 2 Ca, 4 Cr and 2 Bi (Bi–O–Bi 143°).", "The crystal lies 117 meV per atom above another structure of this formula, one from OQMD in space group Cmc2_1. That structure has a formation energy of −2.439 eV per atom and 14.5 Å³ per atom, and is listed with 20 atoms in its primitive cell. On its own mesh of k-points, that structure's gap is 0.7 eV in r²SCAN+U (a full calculation may find another magnetic order, and a gap that differs by about 1 eV).", "Occupations of the d shells' natural orbitals, out of 1 for each spin, with U = 1 eV on Cr: Cr, majority 0.98, 0.97, 0.96, 0.31, 0.29 and minority 0.24, 0.22, 0.11, 0.10, 0.09.", "The band gap is indirect, from the zone-boundary point k = (0, 0.5, 0) to Γ. The least direct gap lies at Γ. Here k is in the reciprocal axes of the conventional cell.", "Spin–orbit coupling changes the gap by at most a third, and on average narrows the direct gaps by under a third of the least one, so the bands are taken not to be inverted by it."]}, "run_times": {"relaxation_and_ground_state": ["The learned potential PET-OMat, first guess at the structure, which DFT may not use (20 atoms): 12 s on 4 vCPUs (AMD EPYC).", "r²SCAN+U single point, 4 runs (20 atoms): from 21 s (72 k-points, light settings) to 26 s (36 k-points, spin-polarised) on 4 vCPUs (AMD EPYC), summing to 95 s.", "r²SCAN+U single point, 20 runs (spin-polarised): from 11 s (20 atoms, 72 k-points, light settings) to 32 s (20 atoms, 150 k-points) on 16 vCPUs (AMD EPYC), summing to 6.7 min.", "r²SCAN+U search for the lowest filling of the orbitals (20 atoms, 12 k-points, spin-polarised, light settings): 16 s on 4 vCPUs (AMD EPYC).", "r²SCAN+U relaxation, 3 runs (20 atoms, spin-polarised): from 12 s (36 k-points, 2 steps) to 26 s (72 k-points, 6 steps) on 16 vCPUs (AMD EPYC), summing to 53 s.", "r²SCAN+U single point with band energies, 3 runs (20 atoms, spin-polarised): from 14 s (60 k-points, bands at 15 k-points) to 48 s (150 k-points, bands at 279 k-points) on 16 vCPUs (AMD EPYC), summing to 91 s.", "r²SCAN+U+SOC single point with band energies, 2 runs (20 atoms, 60 k-points): 37 s (bands at 15 k-points) and 50 s (with a search for the band edges over many further k-points) on 16 vCPUs (AMD EPYC).", "Together these used 2.9 vCPU-hours."]}}